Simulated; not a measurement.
{"formula": "Sc2Au8Ga", "space_group": "Immm", "property": "plasma frequency and Fermi velocity", "method": {"name": "r²SCAN", "program": "The DFT code and BoltzTraP2 26.3.1", "known_error": "In our tests on 28 metals, its plasma frequencies missed the measured ones by 13% in the median and were mostly too high, most of all in the magnets Fe and FeSn, at 1.7 and 2.6 times the measured."}, "notes": ["BoltzTraP2 interpolated the bands from 1173 irreducible k-points. The sums over the Fermi surface are at 300 K, without spin–orbit coupling. The plasma frequency is Drude's, unscreened. All electrons are taken to have one mean free path λ, which isn't calculated. Correlations that make electrons heavier are left out."], "values": {"plasma_frequency_eV": 4.55, "rms_fermi_velocity_1e5_m_per_s": 7.44, "resistivity_times_mean_free_path_1e-16_ohm_m2": 18.7, "lowest_plasma_frequency_eV": 3.06, "highest_plasma_frequency_eV": 5.34, "resistivity_times_mean_free_path_along_best_axis_1e-16_ohm_m2": 13.7, "resistivity_times_mean_free_path_along_worst_axis_1e-16_ohm_m2": 39.2}, "structure": {"cell": {"a": 4.743, "b": 6.501, "c": 12.938}, "sites": [["Sc", "4i", 0, 0, 0.1988], ["Au", "4g", 0, 0.2204, 0], ["Au", "4j", 0.5, 0, 0.3247], ["Au", "8l", 0, 0.2826, 0.3679], ["Ga", "2c", 0.5, 0.5, 0]], "relaxed_in": "r²SCAN", "starting_structure": "a calculated one from the Alexandria database"}, "ground_state": {"method": "r²SCAN", "program": "dft", "energy_above_hull_meV_per_atom": 63, "magnetic_order": "none"}, "notes_on_the_results": {"notes": ["The plasma frequency is 5.34 eV along a, 4.93 along b and 3.06 along c, with a root mean square of 4.55. On their own k-mesh, these sums have 0.26 states per eV and atom at the Fermi level.", "The resistivity times λ is 13.7 × 10⁻¹⁶ Ω m² along a, 16.1 along b and 39.2 along c, with a harmonic mean of 18.7."]}, "run_times": {"this_property": ["r²SCAN single point with band energies, 8 runs (11 atoms, 240 k-points): from 6 s (bands at 66 k-points) to 20 s (bands at 587 k-points) on 16 vCPUs (AMD EPYC), summing to 1.9 min.", "BoltzTraP2, band interpolation and Boltzmann transport, 4 runs (11 atoms, 7 bands): from 9 s (66 irreducible k-points) to 22 s (1,173 irreducible k-points) on 4 vCPUs (AMD EPYC), summing to 56 s.", "Together these used 34 vCPU-minutes."]}}